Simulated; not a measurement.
{"formula": "SrC4O4·3H2O", "space_group": "P-1", "property": "band gap", "method": {"name": "HSE06, without phonons or spin–orbit coupling, but for the values that name the coupling", "program": "dft", "known_error": "In our tests on 150 semiconductors to which it gave 1 to 4 eV, HSE06 missed the measured gap by 0.3 eV on average, and was up to about 1 eV too narrow in ionic ones."}, "notes": ["Coordinates of k are in the reciprocal axes of the conventional cell."], "values": {"band_gap_eV": 3.87, "gap_type": "indirect", "valence_top_at": "zone-boundary point k = (0.5, 0, 0)", "conduction_bottom_at": "zone-boundary point k = (0.5, −0.5, 0)", "least_direct_gap_eV": 3.93, "least_direct_gap_at": "zone-boundary point k = (0.5, −0.5, 0)", "band_gap_with_spin_orbit_eV": 3.87}, "structure": {"cell": {"a": 6.571, "b": 7.973, "c": 8.1, "alpha": 117.95, "beta": 95.48, "gamma": 104.98}, "sites": [["Sr", "2i", 0.0623, 0.2204, 0.3065], ["H", "2i", 0.207, 0.9134, 0.4705], ["H", "2i", 0.3147, 0.9342, 0.0548], ["H", "2i", 0.3535, 0.1058, 0.0073], ["H", "2i", 0.3694, 0.0465, 0.6779], ["H", "2i", 0.4796, 0.8018, 0.5415], ["H", "2i", 0.4931, 0.6099, 0.3769], ["C", "2i", 0.102, 0.3126, 0.8317], ["C", "2i", 0.1734, 0.4826, 0.7977], ["C", "2i", 0.2397, 0.444, 0.031], ["C", "2i", 0.3151, 0.609, 0.9937], ["O", "2i", 0.0256, 0.866, 0.2644], ["O", "2i", 0.128, 0.5107, 0.6611], ["O", "2i", 0.2395, 0.0113, 0.0228], ["O", "2i", 0.2714, 0.4233, 0.1737], ["O", "2i", 0.2739, 0.9086, 0.5814], ["O", "2i", 0.4168, 0.2695, 0.5006], ["O", "2i", 0.4448, 0.7889, 0.0906]], "relaxed_in": "r²SCAN+rVV10", "starting_structure": "a calculated one from the Materials Cloud three-dimensional crystals database, as copied in the data set Massive Atomic Diversity"}, "ground_state": {"method": "r²SCAN+rVV10", "program": "dft", "energy_above_hull_meV_per_atom": 165, "band_gap_eV": 2.9, "magnetic_order": "none"}, "notes_on_the_results": {"notes": ["Spin–orbit coupling doesn't change the gap in r²SCAN on this structure, and so is taken not to change HSE06's.", "The remaining notes are on the crystal's structure and ground state.", "Another structure of this formula, in space group P2_1, lies 45 meV per atom below the crystal."]}, "run_times": {"this_property": ["HSE06 single point with band energies (36 atoms, 36 k-points, bands at 7 k-points): 19 s on 16 vCPUs (AMD EPYC).", "r²SCAN single point, 2 runs (36 atoms): 7 s (36 k-points) and 16 s (120 k-points) on 16 vCPUs (AMD EPYC).", "r²SCAN single point with band energies, 3 runs (36 atoms, 36 k-points): from 8 s (bands at 15 k-points) to 17 s (bands at 67 k-points) on 16 vCPUs (AMD EPYC), summing to 41 s.", "r²SCAN+SOC single point with band energies (36 atoms, 36 k-points, with a search for the band edges over many further k-points): 23 s on 16 vCPUs (AMD EPYC).", "Together these used 28 vCPU-minutes.", "Of these, the runs added for a study of the band edges with spin–orbit coupling (methods run: r²SCAN, r²SCAN+SOC) used 23 vCPU-minutes.", "A calculation may also rest on runs that weren't added for it."]}}